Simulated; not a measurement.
{"formula": "Mg4In2Ga3", "space_group": "C2/m", "property": "orbital make-up of the electronic states", "method": {"name": "r²SCAN, with Löwdin's projections of the states", "program": "our DFT code", "known_error": "In our tests on 61 crystals, our DFT code and VASP agreed within 0.05 eV on a centre and 1 point on a share nine times in ten, but another choice of orbitals often changes a share by 10 to 60% of itself, and typically moves a centre by 0.1 eV, or by 0.3 for an early metal's d and 0.7 for a metal's p."}, "notes": ["Our DFT code projects the states on free atoms' orbitals, made orthogonal by Löwdin's method, and our own script averages over energy, so counts and shares are approximate.", "A shell's centre is the mean energy of the middle 80% of its filled states, over all its element's atoms, and its marks are the means around their 10% and 90% points. Its count includes its share of the bonds, so a formally empty shell has one too.", "Energies are from the Fermi level, and states are counted down to −17 eV. A shell may have gaps between its marks, so its centre is a mean and needn't be a level. Weight in a distant band can pull a mark far out, and the centre too.", "Densities of states are of both spins, and are converged to about 5%, except beside narrow peaks and in dips. Those at the Fermi level are averaged over about 0.1 eV, so beside a steep edge they take in its tail.", "The rest of the states lies in shells that aren't named, such as most elements' outer s, or in no orbital, as between the atoms. Most metals' empty p shells aren't projected on, so their neighbours' counts and shares take in part of that weight.", "These states are calculated without spin–orbit coupling, which would split In 5p."], "structure": {"cell": {"a": 9.419, "b": 4.38, "c": 9.381, "beta": 107.76}, "sites": [["Mg", "4i", 0.0151, 0, 0.3408], ["Mg", "4i", 0.337, 0, 0.1094], ["In", "4i", 0.3256, 0, 0.7728], ["Ga", "2a", 0, 0, 0], ["Ga", "4i", 0.3471, 0, 0.4448]], "relaxed_in": "r²SCAN", "starting_structure": "a calculated one from the Alexandria database"}, "values": {"filled_shells": {"In 5s": {"electrons_per_atom": 1.4, "centre_eV": -5.39, "lower_mark_eV": -8.8, "upper_mark_eV": -1.3}, "In 5p": {"electrons_per_atom": 2.6, "centre_eV": -3.3, "lower_mark_eV": -7.6, "upper_mark_eV": -0.7}, "Ga 4s": {"electrons_per_atom": 1.5, "centre_eV": -5.74, "lower_mark_eV": -9.0, "upper_mark_eV": -1.4}, "Ga 4p": {"electrons_per_atom": 2.5, "centre_eV": -3.2, "lower_mark_eV": -7.3, "upper_mark_eV": -0.6}}, "states_at_the_fermi_level_per_eV_per_atom": 0.37, "mean_states_per_eV_per_atom_in_ranges_from_the_fermi_level": {"−1.5 to 0 eV": 0.35, "−0.3 to 0 eV": 0.36, "0 to 0.3 eV": 0.38, "0 to 1.5 eV": 0.37}, "shares_at_the_fermi_level_percent": {"Ga 4p": 37, "In 5p": 22, "Ga 4s": 11, "In 5s": 7, "the rest": 23}, "states_at_the_fermi_level_per_eV_per_atom_of_its_element": {"In 5s": 0.12, "In 5p": 0.38, "Ga 4s": 0.12, "Ga 4p": 0.42}}, "ground_state": {"method": "r²SCAN", "program": "our DFT code", "energy_above_hull_meV_per_atom": 82, "magnetic_order": "none"}, "notes_on_the_results": {"notes": ["Within 1.5 eV of the Fermi level the density of states, per eV and atom and averaged over about 0.1 eV, is highest (0.39) at +0.15 eV. Within 1.5 eV of the Fermi level it is lowest (0.31) at −1.20 eV."]}, "run_times": {"this_property": ["Our DFT code, r²SCAN single point with density of states (9 atoms, 324 k-points, 2,312-point k-mesh for the density of states): 34 s on 16 vCPUs (AMD EPYC)."]}}